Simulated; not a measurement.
{"formula": "Na2TlPuCl8", "space_group": "P2/m", "property": "Bader charges", "method": {"name": "r²SCAN+U (U = 1 eV on Pu), with Bader's analysis of the density", "program": "our DFT code", "known_error": "In our tests on over 100 crystals, our DFT code's and VASP's mean charges of an element differed by 0.01 e in the median, and by about 0.3 e at most, in perchlorates, where our DFT code's match a calculation with all the electrons."}, "notes": ["Sites are numbered by element in the order of the structure's list, and are given only where an element's atoms differ by 0.05 e or more.", "A Bader charge is not an oxidation state: in a salt it's usually smaller, and in an alloy it also counts how the atoms share the space.", "Our own script averages the atoms' charges, and gives any maximum of the density on a bond between two like atoms of a non-metal or metalloid to those atoms.", "The values leave out spin–orbit coupling.", "The remaining notes are on the crystal's structure and ground state.", "The ground state's two gaps alone don't show whether spin–orbit coupling has inverted the bands.", "With spin–orbit coupling a gap in r²SCAN+U is usually too narrow, unless the bands are inverted, so it needn't be nearer the real one than the gap without.", "r²SCAN+U can choose the wrong magnetic order, or give one to a crystal that really has none."], "caution": "The crystal's structure or ground state is in some doubt; see the notes after the results.", "structure": {"cell": {"a": 6.261, "b": 8.349, "c": 6.418, "beta": 92.96}, "sites": [["Na", "2i", 0, 0.249, 0], ["Tl", "1g", 0.5, 0, 0.5], ["Pu", "1h", 0.5, 0.5, 0.5], ["Cl", "2m", 0.2513, 0, 0.1815], ["Cl", "2n", 0.2332, 0.5, 0.163], ["Cl", "4o", 0.2754, 0.2425, 0.6588]], "relaxed_in": "r²SCAN+U (U = 1 eV on Pu)", "starting_structure": "a calculated one from the Alexandria database"}, "values": {"mean_charges_e": {"Na": 0.89, "Tl": 1.42, "Pu": 2.09, "Cl": -0.66}, "charges_of_unlike_sites_e": {"Cl1": -0.58, "Cl2": -0.76, "Cl3": -0.65}, "mean_basin_volumes_Å3": {"Na": 9.4, "Tl": 18.2, "Pu": 20.9, "Cl": 34.2}}, "ground_state": {"method": "r²SCAN+U", "program": "our DFT code", "energy_above_hull_meV_per_atom": 30, "magnetic_order": "antiferromagnetic", "kind_of_order_is_decided_in_this_method": false}, "notes_on_the_results": {"notes": ["The remaining notes are on the crystal's structure and ground state.", "The ground state's moments on plutonium are the spins alone, without the orbital moments that spin–orbit coupling brings. The real moments on plutonium, and their order, may be quite different, or they may vanish.", "The magnetic order is undecided, since the lowest states are too close to rank with confidence."]}, "run_times": {"this_property": ["Our DFT code, r²SCAN+U single point with Bader charges (24 atoms, 54 k-points, spin-polarised): 24 s on 16 vCPUs (AMD EPYC)."]}}